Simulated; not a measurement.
{"formula": "LiAgPtF6", "space_group": "P-31c", "property": "orbital make-up of the electronic states", "method": {"name": "r²SCAN, with Löwdin's projections of the states", "program": "our DFT code", "known_error": "In our tests on 61 crystals, our DFT code and VASP agreed within 0.05 eV on a centre and 1 point on a share nine times in ten, but another choice of orbitals often changes a share by 10 to 60% of itself, and typically moves a centre by 0.1 eV, or by 0.3 for an early metal's d and 0.7 for a metal's p."}, "notes": ["Our DFT code projects the states on free atoms' orbitals, made orthogonal by Löwdin's method, and our own script averages over energy, so counts and shares are approximate.", "A shell's centre is the mean energy of the middle 80% of its filled states, over all its element's atoms, and its marks are the means around their 10% and 90% points. Its count includes its share of the bonds, so a formally empty shell has one too.", "What a shell has below the lowest energy that is counted, as in the 2s bands of N, O and F, is left out, so its count can be short.", "Energies are from the valence-band top, and states are counted down to −12 eV. A shell may have gaps between its marks, so its centre is a mean and needn't be a level. Weight in a distant band can pull a mark far out, and the centre too.", "The shares of the highest filled and the lowest empty state are means over any states that are degenerate with them. Those within 0.3 eV can differ, since a flatter band nearby can outweigh that state.", "The rest of the states lies in shells that aren't named, such as most elements' outer s, or in no orbital, as between the atoms. Most metals' empty p shells aren't projected on, so their neighbours' counts and shares take in part of that weight.", "These states are calculated without spin–orbit coupling, which would split Pt 5d.", "The remaining notes are on the crystal's structure and ground state.", "r²SCAN puts Cu's and Ag's filled d levels too high, so such a compound's gap is typically 1 to 2 eV too narrow, and can close."], "structure": {"cell": {"a": 5.208, "c": 10.461}, "sites": [["Li", "2c", "1/3", "2/3", 0.25], ["Ag", "2b", 0, 0, 0], ["Pt", "2d", "2/3", "1/3", 0.25], ["F", "12i", 0.0118, 0.3619, 0.6475]], "relaxed_in": "r²SCAN", "starting_structure": "a calculated one from the Alexandria database"}, "values": {"filled_shells": {"Ag 4d": {"electrons_per_atom": 9.9, "centre_eV": -0.75, "lower_mark_eV": -2.1, "upper_mark_eV": -0.1}, "Pt 5d": {"electrons_per_atom": 7.4, "centre_eV": -4.0, "lower_mark_eV": -7.3, "upper_mark_eV": -1.1}, "F 2p": {"electrons_per_atom": 5.6, "centre_eV": -4.51, "lower_mark_eV": -6.8, "upper_mark_eV": -2.4}}, "shares_within_0.3_eV_of_the_valence_band_top_percent": {"Ag 4d": 76, "F 2p": 17, "Pt 5d": 6, "the rest": 2}, "shares_within_0.3_eV_of_the_conduction_band_bottom_percent": {"Pt 5d": 55, "F 2p": 37, "Ag 4d": 1, "the rest": 8}, "shares_of_the_highest_filled_state_percent": {"Ag 4d": 69, "F 2p": 21, "Pt 5d": 8, "the rest": 1}, "shares_of_the_lowest_empty_state_percent": {"Pt 5d": 54, "F 2p": 33, "the rest": 12}}, "ground_state": {"method": "r²SCAN", "program": "our DFT code", "energy_above_hull_meV_per_atom": 10, "magnetic_order": "none"}, "run_times": {"this_property": ["Our DFT code, r²SCAN single point with density of states (18 atoms, 108 k-points, 864-point k-mesh for the density of states): 25 s on 16 vCPUs (Intel Xeon)."]}}